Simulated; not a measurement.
{"formula": "Ti3NbMo", "space_group": "C2/m", "property": "magnetic ground state among collinear orders", "method": {"name": "r²SCAN", "program": "dft", "known_error": "On metals with no moment on V to Ni or in an f shell in our tests, it told rightly whether a magnet has a net moment or is an antiferromagnet in 4 of 7, gave moments to 7 of 18 that have no magnetic order, and made weak magnets' moments several times too large. Its competing phases and elements may have used any of our builds. Put on one zero, their energies agreed within 0.13 meV per atom in nine of ten, but about one magnetic run in fifty ended in another state."}, "notes": ["The moments are spins alone, and a site's is that within a sphere whose radius is about 0.4 of its atom's shortest bond.", "A label such as Ti3 counts that element's sites, in the structure's order."], "caution": "Some of these results are doubtful; see the notes after them.", "values": {"magnetic_order": "antiferromagnetic", "kind_of_order_is_decided_in_this_method": false, "net_moment_μB_per_formula_unit": 0.0, "site_moments_μB": {"Ti3": [0.43, -0.43], "Mo": [0.04, -0.04]}, "list_of_orders": [{"order": "the ground state's order (spins opposed in all of the Ti3–Ti3 pairs at 2.90 Å and all at 3.19 Å)", "energy_meV_per_magnetic_atom": -2.7}, {"order": "no moments", "energy_meV_per_magnetic_atom": 0}]}, "structure": {"cell": {"a": 16.295, "b": 3.194, "c": 6.623, "beta": 101.56}, "sites": [["Ti", "4i", 0.0003, 0, 0.2817], ["Ti", "4i", 0.1922, 0, 0.3619], ["Ti", "4i", 0.4087, 0, 0.9548], ["Nb", "4i", 0.1991, 0, 0.8463], ["Mo", "4i", 0.395, 0, 0.4338]], "relaxed_in": "r²SCAN", "starting_structure": "a calculated one from the Alexandria database"}, "ground_state": {"method": "r²SCAN", "program": "dft", "energy_above_hull_meV_per_atom": 30}, "notes_on_the_results": {"notes": ["By their coarse meshes of k-points, the list's energies can be several meV off.", "The magnetic order is undecided, since the lowest states are too close to rank with confidence. The values are for one of them. Spins are opposed in all of the Ti3–Ti3 pairs at 2.91 Å and in all at 3.19 Å. Only some starts reach its moments, and DFT often gives such a metal moments that the real one lacks, so this one's may not be real.", "This is the lowest state found from 11 collinear starts. The list's distances and energies, per magnetic atom, are from rougher runs with fewer k-points, on the structure relaxed from parallel spins. With the two compared states relaxed and with the full k-points, this state lies 2.6 meV per magnetic atom below the state without moments. The atoms that count as magnetic here are 1/3 of the Ti."]}}